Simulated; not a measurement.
{"formula": "Ca2Cu3Si5", "space_group": "Ibam", "property": "optical response and colour of a metal", "method": {"name": "r²SCAN", "program": "dft", "known_error": "In our tests on 21 metals, its reflectance near 633 nm missed the measured one by 4 percentage points in the median, but by 19 to 28 in copper, TiN and AuAl₂, and in an earlier test by 38 in VN."}, "notes": ["The spectrum is that of independent particles, without local fields or spin–orbit coupling. The free electrons' damping isn't calculated, but taken as 0.1 eV. The transitions between bands are smeared by 0.1 eV, and their lifetimes, which would smooth peaks and dips, are left out.", "A reflectance is a flat surface's at normal incidence, and the colour is that of its mirror reflection in daylight. They and ε are means over polarisations. The film is free-standing and has that mean ε, and the sunlight is AM1.5G. The sphere is far smaller than the wavelength, and a value for a range is a mean over photon energy. The dip is the lowest clear local minimum from 390 to 750 nm, and its place is only rough.", "r²SCAN puts the filled d bands of Cu too high, so any transitions from them begin too low, in a true metal by some tenths of an eV.", "The lowest plasmon is taken as the first energy at which ε₁ rises through zero with an ε₂ under 2, or under 5 if that zero is sharp. The strongest peak of energy loss can lie far higher. Over 8 eV ε₁ often grazes zero, so the plasmon can be many eV wide, and another zero could have counted. Its energy hasn't been tested against measurement."], "structure": {"cell": {"a": 10.187, "b": 11.263, "c": 5.645}, "sites": [["Ca", "8j", 0.2469, 0.3756, 0], ["Cu", "4a", 0, 0, 0.25], ["Cu", "8j", 0.1296, 0.6291, 0], ["Si", "4b", 0.5, 0, 0.25], ["Si", "8g", 0, 0.2447, 0.25], ["Si", "8j", 0.1395, 0.1206, 0]], "relaxed_in": "r²SCAN", "starting_structure": "a calculated one from the Alexandria database"}, "values": {"unscreened_plasma_energy_of_free_electrons_eV": 3.98, "least_unscreened_plasma_energy_over_polarisations_eV": 1.7, "polarisation_of_plasmon_and_onset": "along c", "lowest_plasmon_eV": 15.78, "interband_onset_eV": null, "reflectance_percent": {"450 nm": 52, "550 nm": 51, "633 nm": 50, "650 nm": 49}, "permittivity_at_633_nm": {"ε1": 8.6, "ε2": 20}, "dip_in_reflectance": {"wavelength_nm": 700, "reflectance_percent": 47}, "interband_ε2": {"0.5 eV": 65, "0.75 eV": 29, "1 eV": 21, "1.25 eV": 15, "1.5 eV": 15, "2 eV": 21, "3 eV": 18, "5 eV": 8.4}, "colour_CIELAB": {"L*": 77, "a*": 0, "b*": -1, "C*": 1}, "sunlight_absorbed_by_an_opaque_piece_percent": 45, "daylight_through_a_10_nm_film_percent": 22, "width_of_hyperbolic_range_eV": 0.0, "absorption_of_a_small_sphere_in_water_um2_per_um3": {"400 to 700 nm": 12, "700 to 1350 nm": 6.0}, "mean_interband_ε2_from_800_to_2500_nm": 25}, "ground_state": {"method": "r²SCAN", "program": "dft", "energy_above_hull_meV_per_atom": 51, "magnetic_order": "none"}, "notes_on_the_results": {"notes": ["The free electrons' plasma energy is 3.98 eV (1.7 along a, 4.1 along b and 5.3 along c). The plasmon is given for light polarised along c, where the crystal conducts best. That polarisation's ε₁ first rises through zero at 1.59 eV, but with an ε₂ of 15 that is too damped to count as a plasmon. The lowest zero that is sharp, or has little loss, is the plasmon at 15.78 eV.", "Up to 8 eV, the mean ε₂ of the transitions between bands has a local peak of 21 at 2.1 eV. For light polarised along c, the ε₂ of the transitions between bands is already over 1 at 0.3 eV, the lowest energy that is looked at, so no onset is given. A clear window, in which it stays under 1 just above the plasmon, is looked for only where the plasmon lies under 5 eV.", "At 633 nm, depending on the polarisation, it reflects 49% along a, 50% along b and 52% along c, a contrast of 3 points.", "The absorption of a small sphere of it in water has no strong, clear peak between 0.5 and 5 eV, but rises to 64 μm² per μm³ by 5 eV. The sphere's plasmon needs ε₁ near −3.5 and a small ε₂.", "From 0.42 eV to 1.69 eV, ε₁ is negative for one polarisation and positive for another, and that is the widest of several such stretches. But to count as hyperbolic it has to be larger in size than ε₂ in both, and no such range is 0.05 eV wide. Within that stretch it comes nearest at 1.06 eV, where ε is 12 + 13i along a, −22 + 29i along b and −20 + 21i along c.", "The remaining notes are on the crystal's structure and ground state.", "The crystal's relaxation began in space group C2/c with 20 atoms in the primitive cell, and ended within 0.03 Å of the higher symmetry of space group Ibam."]}, "run_times": {"this_property": ["r²SCAN single point with independent-particle optics (20 atoms, 256 k-points, 128-point k-mesh for the optics, 215 bands, k·p interpolation between the k-points): 56 s on 16 vCPUs (AMD EPYC)."]}}